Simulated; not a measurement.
{"formula": "RhGeO4", "space_group": "I4_1md", "property": "electric field gradients and quadrupole couplings", "method": {"name": "r²SCAN", "program": "dft", "known_error": "In our tests on 74 crystals, none a known magnet or with a U, 83 quadrupole couplings lay typically 10% from the measured ones, but small ones can be far off, and in four salts with nearly degenerate d orbitals Fe's Mössbauer splittings were mostly 1.6 to 3 times too large."}, "notes": ["The gradients are for atoms at rest. Vzz is the tensor's principal value of largest size. A coupling is the size of eQVzz/h, for the isotope's tabulated quadrupole moment Q (Stone, IAEA, INDC(NDS)-0833, 2021). A site's number counts its element's sites in the structure's order.", "The gradients are those of the magnetic state, whose order, uneven filling of the orbitals or slight distortion can give a site a gradient or an asymmetry that the structure's symmetry forbids. Where it makes a site's atoms differ, the largest is given. An NQR line leaves out the hyperfine field of that order, which would split it.", "The remaining notes are on the crystal's structure and ground state.", "Without a U, r²SCAN can turn an insulating oxide or halide with moments into a metal.", "r²SCAN can give a metal moments that are too large, or that the real one lacks, and can choose the wrong order."], "caution": "Some of these results are doubtful; see the notes after them.", "structure": {"cell": {"a": 6.287, "c": 5.997}, "sites": [["Rh", "4a", 0, 0, 0], ["Ge", "4a", 0, 0, 0.4975], ["O", "8b", 0, 0.3038, 0.513], ["O", "8b", 0, 0.3075, 0.9923]], "relaxed_in": "r²SCAN", "starting_structure": "a calculated one from the Alexandria database"}, "values": {"sites": {"Rh": {"Vzz_1e21_V_per_m2": -7.27, "asymmetry": 0.1}, "Ge": {"Vzz_1e21_V_per_m2": -2.94, "asymmetry": 0.08, "isotope": "73Ge", "quadrupole_coupling_size_MHz": 13.9, "highest_NQR_line_MHz": 2.32}, "O1": {"Vzz_1e21_V_per_m2": -12.5, "asymmetry": 0.08, "Vzz_axis": "at right angles to c", "isotope": "17O", "quadrupole_coupling_size_MHz": 7.73, "highest_NQR_line_MHz": 2.32}, "O2": {"Vzz_1e21_V_per_m2": -10.3, "asymmetry": 0.23, "Vzz_axis": "at right angles to c", "isotope": "17O", "quadrupole_coupling_size_MHz": 6.35, "highest_NQR_line_MHz": 1.88}}}, "ground_state": {"method": "r²SCAN", "program": "dft", "energy_above_hull_meV_per_atom": 23, "magnetic_order": "ferromagnetic"}, "notes_on_the_results": {"notes": ["By Löwdin's projections, O1's p orbital along the axis of Vzz holds 1.86 electrons, and the two across it 1.57 each on average; O2's p orbital along the axis of Vzz holds 1.77 electrons, and the two across it 1.56 each on average. These counts move charge from anions to cations, so they compare only between sites with like neighbours, and to about 0.03 electron. In our tests such counts followed large changes of a gradient, but not always those of about 10%.", "At Rh and Ge, a coarser mesh of k-points may change the gradient by up to a quarter, or by 0.04 × 10²¹ V/m² where it is small.", "The remaining notes are on the crystal's structure and ground state.", "The ground state leaves out spin–orbit coupling, which is strong on Rh, and can change or remove the moments, and with them the order and any gap."]}, "run_times": {"this_property": ["r²SCAN single point with electric field gradients, 2 runs (12 atoms, spin-polarised): 19 s (9×9×9 k-mesh) and 43 s (12×12×12 k-mesh) on 16 vCPUs (AMD EPYC).", "r²SCAN single point (12 atoms, 768 k-points, spin-polarised): 30 s on 16 vCPUs (AMD EPYC).", "Together these used 25 vCPU-minutes."]}}